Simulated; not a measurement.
{"formula": "C10H10F6N2PPd", "space_group": "P-1", "property": "effective masses", "method": {"name": "r²SCAN+rVV10 without spin–orbit coupling or phonons, as the bare bands' conductivity masses, averaged over each edge's carriers at 300 K", "program": "The DFT code and BoltzTraP2 26.3.1"}, "notes": ["A carrier's mass is the harmonic mean over directions.", "The distance to the next band is the least at one k-point, among the states within 0.1 eV of the edge.", "A density-of-states mass gives the effective density of states at 300 K, and can lie under the conductivity mass where a band isn't parabolic.", "Values are capped at 50 mₑ. A heavier mass is only rough, and the interpolation's noise can make it far too light.", "Coordinates of k are in the reciprocal axes of the conventional cell."], "caution": "The crystal's structure or ground state is in some doubt; see the notes after the results.", "values": {"electron_mass_mₑ": 18, "electron_masses_by_direction_mₑ": {"at 2° from b": 7.0, "at 13° from a": "over 50", "at 2° from the normal to the ab plane": "over 50"}, "electron_density_of_states_mass_mₑ": 10, "effective_density_of_conduction_states_at_300_K_per_cm3": 8.5e+20, "conduction_bottom_at": "zone-boundary point k = (0, 0.5, 0)", "distance_to_the_next_conduction_band_eV": 1.3, "hole_mass_mₑ": 5.0, "hole_masses_by_direction_mₑ": {"along b": 1.7, "at 14° from c": "over 50", "normal to the bc plane": "over 50"}, "hole_density_of_states_mass_mₑ": 8.7, "effective_density_of_valence_states_at_300_K_per_cm3": 6.5e+20, "valence_top_at": "zone-boundary point k = (0, 0.5, 0)", "distance_to_the_next_valence_band_eV": 0.45}, "structure": {"cell": {"a": 7.653, "b": 8.9, "c": 9.695, "alpha": 104.08, "beta": 102.95, "gamma": 104.38}, "sites": [["N", "2i", 0.0353, 0.4008, 0.3255], ["N", "2i", 0.3995, 0.0259, 0.2637], ["H", "2i", 0.1205, 0.1385, 0.3573], ["H", "2i", 0.157, 0.8886, 0.5441], ["H", "2i", 0.2237, 0.6636, 0.2862], ["H", "2i", 0.1978, 0.3284, 0.6189], ["H", "2i", 0.2809, 0.9647, 0.1758], ["H", "2i", 0.3141, 0.5927, 0.9084], ["H", "2i", 0.3531, 0.8006, 0.9164], ["H", "2i", 0.4049, 0.667, 0.7745], ["H", "2i", 0.4073, 0.0864, 0.8094], ["H", "2i", 0.4718, 0.5613, 0.2135], ["Pd", "2i", 0.3233, 0.4613, 0.4289], ["C", "2i", 0.1181, 0.6338, 0.7483], ["C", "2i", 0.2656, 0.1965, 0.4287], ["C", "2i", 0.3028, 0.8957, 0.5863], ["C", "2i", 0.3089, 0.6754, 0.842], ["C", "2i", 0.3105, 0.3071, 0.5742], ["C", "2i", 0.3567, 0.6891, 0.3699], ["C", "2i", 0.4033, 0.8066, 0.5131], ["C", "2i", 0.4096, 0.141, 0.3896], ["C", "2i", 0.4287, 0.9976, 0.7226], ["C", "2i", 0.5007, 0.6346, 0.3278], ["P", "2i", 0.1327, 0.2509, 0.9493], ["F", "2i", 0.0394, 0.2807, 0.7946], ["F", "2i", 0.0763, 0.8057, 0.0293], ["F", "2i", 0.1017, 0.0641, 0.8564], ["F", "2i", 0.1614, 0.4371, 1.04], ["F", "2i", 0.2249, 0.2198, 0.1019], ["F", "2i", 0.3403, 0.3085, 0.9273]], "relaxed_in": "r²SCAN+rVV10", "starting_structure": "a measured one from the Crystallography Open Database"}, "ground_state": {"method": "r²SCAN+rVV10", "program": "dft", "energy_above_hull_meV_per_atom": 195, "magnetic_order": "none"}, "notes_on_the_results": {"notes": ["Electrons, whose edge lies at the zone-boundary point k = (0, 0.5, 0): 6.99 mₑ at 2° from b, 55 at 13° from a and 910 at 2° from the normal to the ab plane, with a harmonic mean of 18.5. Their density-of-states mass, with all bands and valleys, is 10.4 mₑ. At the edge's own wavevector, the next band lies 1.30 eV higher. Among the states within 0.1 eV of the edge, that vertical distance is no smaller.", "Holes, whose edge lies at the zone-boundary point k = (0, 0.5, 0): 1.68 mₑ along b, 150 at 14° from c and 2500 normal to the bc plane, with a harmonic mean of 4.99. Their density-of-states mass, with all bands and valleys, is 8.73 mₑ. At the edge's own wavevector, the next band lies 0.56 eV lower. Among the states within 0.1 eV of the edge, that vertical distance falls to about 0.45 eV.", "The remaining notes are on the crystal's structure and ground state.", "The crystal's relaxation moved far from the starting structure.", "Its volume ends 6% smaller than in the measured structure from which it began. The calculation leaves out thermal and zero-point expansion.", "In our tests on crystals of molecules, so narrow a gap in r²SCAN+rVV10 was typically 25 to 40% narrower than HSE06's."], "on_the_method": {"known_error": "We have no test on crystals of molecules or on bands as narrow as its electrons' and holes', whose masses depend strongly on the functional, and whose real carriers often hop as small polarons."}}, "run_times": {"this_property": ["r²SCAN+rVV10 single point with band energies, 5 runs (60 atoms, 18 k-points): from 40 s (bands at 50 k-points) to 1.8 min (bands at 320 k-points) on 16 vCPUs (Intel Xeon), summing to 5.8 min.", "BoltzTraP2, band interpolation and Boltzmann transport (60 atoms, 2 bands, 578 irreducible k-points): 3 s on 4 vCPUs (Intel Xeon).", "Together these used 93 vCPU-minutes."]}}